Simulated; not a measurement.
{"formula": "B13C2", "space_group": "R-3m", "property": "shifts of the vibrations at Γ with pressure", "method": {"name": "harmonic modes at Γ, from force constants by perturbation theory in r²SCAN, in cells with 2% less and more volume, with the shape and atoms relaxed", "program": "The DFT code, with our own scripts for the modes and their slopes", "known_error": "In our only test on a metal, Sb, the slope was nearly twice the measured one, while in 14 insulators without moments, half of 62 measured slopes, all under 10 cm⁻¹ per GPa, were met within 0.4."}, "notes": ["A Grüneisen parameter is −d ln ν/d ln V, and a slope is that times the frequency over the bulk modulus, both at zero pressure and 0 K.", "In our tests, two codes' Grüneisen parameters differed by up to 0.15 for lines above 170 cm⁻¹, and mostly by up to 0.4 for those from 90 to 150, and none under 90 was compared.", "The k-points can move a metal's low modes far: in our tests a denser mesh raised one by half in one metal, and made a large imaginary one real in another."], "caution": "Some of these results are doubtful; see the notes after them.", "values": {"highest_mode_slope_cm-1_per_GPa": 4.1, "highest_mode_gruneisen_parameter": 0.6, "least_gruneisen_parameter_of_modes_from_50_cm-1": -0.98, "modes": [{"frequency_cm-1": 391, "symmetry": "Eu", "allowed_in": "infrared", "gruneisen_parameter": -0.98, "slope_cm-1_per_GPa": -1.7, "kinetic_energy_and_motion": "B 100%; bends B₇C₂ groups"}, {"frequency_cm-1": 482, "symmetry": "Eg", "allowed_in": "Raman", "gruneisen_parameter": 0.07, "slope_cm-1_per_GPa": 0.1, "kinetic_energy_and_motion": "B 91%"}, {"frequency_cm-1": 671, "symmetry": "A1g", "allowed_in": "Raman", "gruneisen_parameter": 0.77, "slope_cm-1_per_GPa": 2.3, "kinetic_energy_and_motion": "B 96%; bends B₇C₂ groups"}, {"frequency_cm-1": 705, "symmetry": "A1g", "allowed_in": "Raman", "gruneisen_parameter": 1.15, "slope_cm-1_per_GPa": 3.5, "kinetic_energy_and_motion": "B 98%"}, {"frequency_cm-1": 778, "symmetry": "Eg", "allowed_in": "Raman", "gruneisen_parameter": 1.26, "slope_cm-1_per_GPa": 4.3, "kinetic_energy_and_motion": "B 93%; bends B₇C₂ groups"}, {"frequency_cm-1": 801, "symmetry": "A1g", "allowed_in": "Raman", "gruneisen_parameter": 1.22, "slope_cm-1_per_GPa": 4.3, "kinetic_energy_and_motion": "B 96%; stretches B–B"}, {"frequency_cm-1": 967, "symmetry": "A1g", "allowed_in": "Raman", "gruneisen_parameter": 0.92, "slope_cm-1_per_GPa": 3.9, "kinetic_energy_and_motion": "B 63%, C 37%; stretches B–C symmetrically"}, {"frequency_cm-1": 1041, "symmetry": "Eg", "allowed_in": "Raman", "gruneisen_parameter": 1.34, "slope_cm-1_per_GPa": 6.1, "kinetic_energy_and_motion": "B 61%, C 39%; stretches B–C antisymmetrically"}, {"frequency_cm-1": 1064, "symmetry": "A1g", "allowed_in": "Raman", "gruneisen_parameter": 0.74, "slope_cm-1_per_GPa": 3.5, "kinetic_energy_and_motion": "C 54%, B 46%; stretches B–C symmetrically"}, {"frequency_cm-1": 1577, "symmetry": "A2u", "allowed_in": "infrared", "gruneisen_parameter": 0.6, "slope_cm-1_per_GPa": 4.1, "kinetic_energy_and_motion": "B 66%, C 34%; stretches B–C antisymmetrically"}], "other_modes_as_cm-1_and_gruneisen_parameter": [[413, -0.6], [468, 0.0], [504, 0.27], [520, 0.75], [558, 0.84], [588, 0.75], [626, 2.61], [684, 0.6], [725, 1.46], [727, 0.66], [734, 1.3], [746, 1.23], [750, 0.77], [803, 1.31], [822, 0.72], [840, 0.89], [963, 0.97], [1031, 1.46]], "bulk_modulus_GPa": 229, "percent_change_of_axes_for_1_percent_of_volume": {"a": 0.31, "c": 0.39}}, "measured": ["Measured: bulk modulus 222 GPa (trigonal boron carbide, ordered, single crystal, 293 K, single-crystal XRD in diamond anvil cell).", "Measured: bulk modulus 239 GPa (trigonal boron carbide, ordered, single crystal, 293 K, single-crystal XRD in diamond anvil cell)."], "structure": {"cell": {"a": 5.646, "c": 12.092}, "sites": [["B", "3a", 0, 0, 0], ["B", "18h", 0.1054, 0.8946, 0.3869], ["B", "18h", 0.1616, 0.8384, 0.1418], ["C", "6c", 0, 0, 0.1189]], "relaxed_in": "r²SCAN", "starting_structure": "a calculated one from the Materials Project"}, "ground_state": {"method": "r²SCAN", "program": "dft", "energy_above_hull_meV_per_atom": 0, "magnetic_order": "none"}, "notes_on_the_results": {"notes": ["If it's really a metal, free electrons largely hide the infrared lines.", "A separate calculation of its harmonic spectrum, by frozen waves, found no imaginary mode at its own wavevectors."]}, "run_times": {"this_property": ["r²SCAN relaxation in a fixed cell, 5 runs (15 atoms, 784 k-points): from 9 s (2 steps) to 21 s (5 steps) on 16 vCPUs (AMD EPYC), summing to 68 s.", "r²SCAN DFPT Γ-point phonons with their ground state, 3 runs (15 atoms, 784 k-points): 3.8 to 4.5 min each on 16 vCPUs (AMD EPYC), summing to 12 min.", "Together these used 3.5 vCPU-hours."]}}